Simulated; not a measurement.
{"formula": "Sr3Pd2Ag7", "space_group": "R-3m", "property": "Bader charges", "method": {"name": "r²SCAN, with Bader's analysis of the density", "program": "our DFT code", "known_error": "In our tests on over 100 crystals, our DFT code's and VASP's mean charges of an element differed by 0.01 e in the median, and by about 0.3 e at most, in perchlorates, where our DFT code's match a calculation with all the electrons."}, "notes": ["Sites are numbered by element in the order of the structure's list, and are given only where an element's atoms differ by 0.05 e or more.", "A Bader charge is not an oxidation state: in a salt it's usually smaller, and in an alloy it also counts how the atoms share the space.", "Our own script averages the atoms' charges, and gives any maximum of the density on a bond between two like atoms of a non-metal or metalloid to those atoms.", "Electrons between the atoms, as in an electride, count as an atom's unless the density has a maximum there."], "structure": {"cell": {"a": 5.69, "c": 28.12}, "sites": [["Sr", "3a", 0, 0, 0], ["Sr", "6c", 0, 0, 0.1394], ["Pd", "6c", 0, 0, 0.3329], ["Ag", "3b", 0, 0, 0.5], ["Ag", "18h", 0.1663, 0.8337, 0.2529]], "relaxed_in": "r²SCAN", "starting_structure": "a calculated one from the Alexandria database"}, "values": {"mean_charges_e": {"Sr": 1.34, "Pd": -0.48, "Ag": -0.44}, "charges_of_unlike_sites_e": {"Sr1": 1.41, "Sr2": 1.31, "Ag1": -0.65, "Ag2": -0.4}, "mean_basin_volumes_Å3": {"Sr": 19.9, "Pd": 21.3, "Ag": 22.9}}, "ground_state": {"method": "r²SCAN", "program": "our DFT code", "energy_above_hull_meV_per_atom": 55, "magnetic_order": "none"}, "run_times": {"this_property": ["Our DFT code, r²SCAN single point with Bader charges (12 atoms, 392 k-points): 48 s on 4 vCPUs (Intel Xeon)."]}}